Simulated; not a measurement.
{"formula": "Co2FeSi", "space_group": "P4/mmm", "property": "magnetic ground state among collinear orders", "method": {"name": "r²SCAN", "program": "dft", "known_error": "On metals of V to Ni other than oxides and halides in our tests, it told rightly whether a magnet has a net moment or is an antiferromagnet in 82 of 96, made strong magnets' net moments 14% too large on average, and gave moments to 13 of 22 that have no magnetic order. Its competing phases and elements may have used any of our builds. Put on one zero, their energies agreed within 0.13 meV per atom in nine of ten, but about one magnetic run in fifty ended in another state."}, "notes": ["The moments are spins alone, and a site's is that within a sphere whose radius is about 0.4 of its atom's shortest bond.", "Moments that are too large can reverse the polarisation's sign, as they do in iron.", "r²SCAN puts the magnetic metals Cr, Fe and Co too low in energy beside many of their compounds, so one that has been made can seem unstable, most of all where that element is among its competing phases.", "In our tests r²SCAN made most magnetic metals' net moments too large, a few by over half. A weak moment can be several times too large, and even a large one may not be real."], "caution": "Some of these results are doubtful; see the notes after them.", "structure": {"cell": {"a": 2.823, "c": 5.518}, "sites": [["Co", "2g", 0, 0, 0.2575], ["Fe", "1c", 0.5, 0.5, 0], ["Si", "1d", 0.5, 0.5, 0.5]], "relaxed_in": "r²SCAN", "starting_structure": "a calculated one from the Alexandria database"}, "values": {"magnetic_order": "ferromagnetic", "kind_of_order_is_decided_in_this_method": true, "net_moment_μB_per_formula_unit": 5.79, "magnetisation_T": 1.53, "site_moments_μB": {"Co": 1.47, "Fe": 3.16, "Si": -0.04}, "spin_polarisation_at_fermi_level_percent": -21, "list_of_orders": [{"order": "parallel spins", "energy_meV_per_magnetic_atom": 0}, {"order": "spins opposed in none of the Co–Fe pairs at 2.45 Å, all of the Co–Co pairs at 2.67 Å and none at 2.83 Å", "energy_meV_per_magnetic_atom": 53}, {"order": "spins opposed in 1/4 of the Co–Fe pairs at 2.45 Å, none of the Co–Co pairs at 2.67 Å and 2/5 at 2.83 Å", "energy_meV_per_magnetic_atom": 146}]}, "measured": ["Measured on Co2FeSi (L2_1 full Heusler, Fm-3m): ordered moment 1.2 μB (for Co, 300 K, XMCD at L2).", "Measured on Co2FeSi (L2_1 full Heusler, Fm-3m): ordered moment 2.6 μB (for Fe, 300 K, XMCD at L2).", "Measured on Co2FeSi (L21, Fm-3m): saturation magnetisation 1.508 T.", "Measured on Co2FeSi (Fm-3m): saturation magnetisation 1.546 T (bulk).", "Measured on Co2FeSi (Fm-3m): saturation moment per atom 1.49 μB.", "Measured on Co2FeSi (L2_1, Fm-3m): saturation moment per atom 1.5 μB (5 K, bulk, prepared at 1000 C).", "Measured on Co2FeSi (phase not stated): saturation moment per atom 1.49 μB (5 K, SQUID magnetometry)."], "ground_state": {"method": "r²SCAN", "program": "dft", "energy_above_hull_meV_per_atom": 114}, "notes_on_the_results": {"notes": ["By their coarse meshes of k-points, the list's energies can be several meV off.", "The polarisation is averaged over about 0.1 eV, and is negative since it favours the minority spin.", "The crystal lies 114 meV per atom above another structure of this formula, one from the Materials Project in space group Fm-3m.", "This is the lowest state found from 19 collinear starts. The list's distances and energies, per Co or Fe atom, are from rougher runs with fewer k-points, on the structure relaxed from parallel spins. With the two compared states relaxed and with the full k-points, the best other state lies 52 meV per Co or Fe atom higher. The list leaves out further states, from +247 up."]}}